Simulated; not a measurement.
{"material": "amorphous Bi₆₇W₃₃ oxide", "family": "optical oxide films and glasses", "design": {"base": "Bi", "second": "W", "second_percent": 33, "third": null, "third_percent": 0, "fourth": null, "fourth_percent": 0}, "nominal_atomic_percent": {"Bi": 22.37, "O": 66.61, "W": 11.02}, "method": "One cell of this glass, which learned potentials quenched from the melt and DFT then relaxed. One cell's values scatter about the glass's. Springs kept the hot anions from pairing. So fast a quench leaves more disorder than a real glass has, and the composition may really crystallise or unmix. VASP then calculated the cells in r²SCAN+rVV10 at one k-point, without spin. A cell counts as relaxed if no force is over 0.15 eV/Å. A learned potential proposes how the ions follow a strain or a field, and directions in which it slides are pinned. That can leave one cell's modulus a fifth too high. The moduli are Voigt's averages, an upper bound. Neighbours are counted within 1.32 times the cation's usual distance to its three nearest anions, and their means are over the cations. The mean bond length averages each kind of bond's median. The formation energy is from the elements' crystals and molecules, whose runs had their own cutoff and k-meshes, with no correction. The electrons' responses are plain r²SCAN's. ε∞ and the Born charges are from our DFT code, by perturbation theory on a 3×3×3 mesh, and the ions' part of κ from its r²SCAN+rVV10 forces at one k-point. For the charges and the ions' part, our DFT code first relaxed each cell's atoms and volume again, in r²SCAN+rVV10. ε∞, the other values and any relaxed structure shown are of the cells as VASP had relaxed them. The spectrum is VASP's, of independent electrons on a 2×2×2 mesh, with the empty bands raised by HSE06's shift. Tauc's line is fitted where α is 30,000 to 200,000 per cm, and no gap is given where it ends well below the cells' lowest transitions. The index is at 633 nm, from our DFT code's ε∞, with that spectrum's dispersion.", "check_against_measurements": {"summary": "Against measurements on dense films and bulk glasses of oxides and oxynitrides, this method's mean error, and its root-mean-square error in a change, were: density 1% low and 5% (45 cases); Young's modulus 18% low and 21% (29 cases); index 1% high and 3% (34 cases); dielectric constant κ 3% low and 37% (76 cases); Tauc gap 13% low and 23% (31 cases, and 1 with no value). Over amorphous materials of all sorts, they were 1% high and 2% for 50 bond lengths, and 1% high and 13% for 53 coordination numbers. No formation energy or thermal conductivity was compared. Those cases had ε∞, the Born charges and the forces from VASP, so the index and κ with our DFT code's haven't been compared with measurements.", "properties": {"density": {"bar": "met", "least_change_taken_as_resolved": "12%"}, "Young's modulus": {"bar": "missed, with an error in a change of 21% (23% among films), against a bar of 11% and 64% for predicting no change", "least_change_taken_as_resolved": "26%"}, "refractive index": {"bar": "missed, with an error in a change of 4.1% among films, against a bar of 3.5% and 19% for predicting no change", "least_change_taken_as_resolved": "7%"}, "dielectric constant κ": {"bar": "missed, with an error in a change of 37% (45% among films), against a bar of 15% and 90% for predicting no change", "least_change_taken_as_resolved": "57%"}, "Tauc gap": {"bar": "missed, with an error in a change of 23%, against a bar of 9% and 39% for predicting no change", "least_change_taken_as_resolved": "26%"}, "mean bond length": {"bar": "missed, with an error in a change of 2.7% among films, against a bar of 2% and 22% for predicting no change", "least_change_taken_as_resolved": "4%"}, "mean coordination number": {"bar": "missed, with an error in a change of 13% (15% among films), against a bar of 10% and 69% for predicting no change", "least_change_taken_as_resolved": "17%"}}}, "atoms_in_the_cell": {"Bi": 22, "O": 66, "W": 11}, "density_g_per_cm3": 6.76, "youngs_modulus_gpa": null, "mean_coordination": 5.576, "mean_bond_length_angstrom": 2.189, "formation_energy_ev_per_atom": -1.762, "static_dielectric_constant": 18.192, "refractive_index": 2.061, "tauc_gap_ev": 3.367, "bulk_modulus_gpa": null, "shear_modulus_gpa": null, "electronic_dielectric_constant": 3.986, "hse06_gap_between_levels_at_gamma_ev": 3.753, "failures": [], "structure_from_the_learned_potential": {"cubic_cell_side_angstrom": 13.113, "positions_angstrom": {"Bi": [[12.308, 6.249, 12.483], [3.725, 0.531, 11.675], [8.389, 2.244, 10.087], [6.791, 6.537, 2.411], [9.102, 3.45, 3.063], [7.378, 8.063, 6.501], [5.202, 4.105, 9.812], [2.19, 3.894, 7.32], [8.891, 5.284, 11.62], [5.817, 11.344, 1.028], [4.531, 10.032, 7.86], [1.755, 2.021, 1.164], [6.846, 0.974, 4.266], [11.995, 9.309, 5.075], [8.15, 4.256, 6.452], [6.818, 12.014, 10.561], [5.175, 3.204, 0.153], [11.752, 2.721, 12.323], [4.424, 6.58, 6.149], [4.587, 7.076, 12.41], [10.366, 6.824, 8.918], [8.746, 8.943, 0.46]], "O": [[1.837, 0.881, 12.555], [9.525, 4.759, 4.858], [7.342, 2.588, 0.238], [10.732, 6.538, 11.121], [0.064, 7.752, 9.063], [7.416, 4.54, 2.639], [4.089, 3.024, 2.586], [6.1, 8.586, 4.663], [8.144, 2.609, 4.798], [0.387, 4.275, 11.564], [4.877, 12.918, 8.944], [5.823, 6.039, 0.555], [8.502, 7.129, 1.379], [3.932, 10.239, 5.637], [5.757, 0.303, 6.301], [4.233, 9.64, 2.804], [5.33, 11.769, 12.094], [11.702, 5.131, 8.608], [2.011, 6.363, 11.832], [8.152, 1.362, 2.374], [4.668, 2.501, 11.149], [11.133, 4.624, 13.075], [9.99, 1.374, 0.367], [8.121, 8.324, 8.966], [10.676, 8.177, 3.734], [8.837, 5.534, 9.501], [2.649, 3.658, 13.028], [1.558, 6.183, 7.133], [9.353, 10.524, 6.553], [11.254, 7.593, 6.072], [5.982, 10.025, 9.707], [2.737, 8.573, 8.308], [6.548, 10.617, 6.692], [7.081, 3.783, 10.78], [11.258, 5.836, 3.602], [5.408, 8.184, 7.502], [8.266, 12.823, 5.29], [9.79, 3.154, 7.506], [8.479, 7.266, 4.444], [12.928, 2.538, 0.976], [4.09, 4.813, 7.226], [0.102, 8.375, 3.517], [4.299, 5.171, 11.553], [0.574, 8.894, 6.436], [7.682, 12.417, 0.73], [7.996, 0.733, 11.638], [3.498, 1.91, 7.539], [6.71, 9.473, 0.764], [11.439, 7.688, 1.046], [7.973, 10.33, 11.216], [12.716, 3.132, 6.85], [4.581, 1.16, 0.371], [5.384, 2.765, 5.135], [8.276, 7.931, 11.748], [9.321, 6.26, 6.739], [2.566, 3.517, 5.075], [4.585, 5.393, 4.146], [5.9, 7.518, 10.75], [9.727, 3.323, 11.226], [8.128, 12.495, 8.236], [6.053, 11.467, 3.78], [2.553, 4.167, 9.811], [6.205, 2.31, 8.401], [11.817, 2.343, 9.43], [6.491, 6.131, 6.24], [0.276, 6.098, 1.936]], "W": [[2.16, 4.639, 11.517], [7.233, 8.761, 10.419], [1.2, 7.831, 7.752], [5.068, 1.093, 7.739], [8.262, 1.058, 0.494], [12.178, 7.157, 2.604], [11.506, 3.412, 8.085], [4.149, 3.661, 4.236], [5.092, 10.039, 4.264], [8.039, 11.67, 6.68], [10.046, 6.644, 4.936]]}}, "structure_relaxed_by_dft": {"cubic_cell_side_angstrom": 12.354, "positions_angstrom": {"Bi": [[11.897, 6.432, 11.446], [3.846, 0.607, 10.797], [8.102, 2.299, 9.404], [6.118, 5.813, 2.869], [8.354, 2.866, 2.796], [6.798, 7.574, 6.644], [5.237, 4.793, 9.312], [1.788, 3.422, 7.553], [8.892, 4.782, 11.807], [5.079, 10.923, 0.84], [4.253, 9.744, 7.598], [1.928, 1.614, 1.441], [5.911, 0.705, 3.955], [10.826, 9.413, 4.896], [7.543, 4.058, 6.033], [6.872, 11.231, 10.072], [5.699, 3.231, 0.085], [11.726, 2.536, 11.024], [3.698, 6.235, 5.622], [4.244, 7.351, 12.307], [9.937, 5.921, 8.166], [8.193, 8.449, 1.068]], "O": [[2.988, 0.144, 0.388], [8.291, 4.935, 4.021], [7.889, 2.497, 0.269], [9.974, 5.957, 10.334], [12.23, 7.24, 9.052], [6.748, 3.958, 2.01], [4.197, 2.217, 2.84], [4.584, 7.773, 3.974], [7.028, 2.464, 4.41], [1.432, 2.919, 9.972], [5.25, 0.392, 8.828], [5.334, 5.928, 0.922], [8.094, 6.664, 2.235], [3.425, 10.001, 5.479], [5.705, 0.06, 6.307], [3.168, 9.803, 2.529], [4.756, 10.924, 11.037], [11.474, 4.222, 7.849], [1.51, 5.436, 11.177], [7.203, 0.97, 2.133], [4.349, 3.033, 10.277], [11.374, 4.429, 12.04], [9.64, 0.364, 0.985], [7.792, 6.899, 8.862], [9.671, 8.377, 3.207], [8.785, 4.077, 8.042], [2.735, 3.152, 0.044], [1.486, 6.589, 6.778], [8.88, 9.864, 6.202], [10.329, 7.444, 5.413], [6.33, 9.254, 8.921], [2.221, 8.906, 8.366], [6.134, 9.864, 6.212], [6.922, 4.146, 10.715], [10.6, 5.981, 3.181], [4.573, 7.745, 7.152], [7.841, 12.075, 4.864], [9.652, 3.018, 5.651], [7.49, 7.724, 4.496], [0.144, 1.646, 0.371], [3.202, 4.09, 6.057], [12.265, 8.528, 3.332], [4.087, 5.346, 11.083], [12.206, 8.994, 6.686], [7.206, 11.272, 0.328], [8.365, 0.519, 10.865], [3.103, 1.617, 7.735], [5.71, 8.826, 0.695], [10.429, 7.777, 0.741], [8.067, 9.432, 10.77], [12.1, 1.89, 6.592], [5.657, 1.063, 11.859], [4.362, 1.917, 5.417], [7.769, 7.111, 11.711], [8.581, 6.047, 6.124], [1.791, 2.85, 3.983], [3.966, 4.836, 3.716], [5.416, 7.401, 10.477], [9.543, 3.148, 10.617], [7.818, 11.825, 7.89], [5.659, 10.484, 3.452], [2.961, 4.66, 8.859], [5.83, 2.831, 7.653], [9.926, 1.595, 8.31], [5.786, 5.713, 6.032], [0.352, 6.591, 1.375]], "W": [[2.628, 4.091, 10.811], [7.122, 7.975, 10.156], [0.856, 7.939, 7.727], [4.864, 1.362, 7.326], [8.05, 0.604, 0.381], [11.386, 7.351, 2.281], [10.664, 2.733, 7.111], [3.482, 3.146, 4.25], [4.217, 9.532, 3.906], [7.544, 11.058, 6.304], [8.983, 6.718, 4.26]]}}, "notes_on_the_results": {"why_null": "Values of youngs_modulus_gpa, bulk_modulus_gpa and shear_modulus_gpa that aren't known to be sound are left out."}, "run_times": ["melt and quench on the learned potential PET-MAD-S 1.6, 6 runs (99 to 104 atoms): 4,823 to 16,939 s each on 4 vCPUs (AMD EPYC, Intel Xeon).", "r²SCAN response to a field in our DFT code, 8 runs (99 atoms): 34 to 55 s each on one H100.", "r²SCAN+rVV10 relaxation in our DFT code, 4 runs (99 atoms): 77 to 167 s each on 8 vCPUs (AMD EPYC, Intel Xeon).", "r²SCAN+rVV10 force constants in our DFT code, along moves proposed by the learned potential PET-MAD-S 1.6, 4 runs (99 atoms): 217 to 951 s each on 8 vCPUs (AMD EPYC, Intel Xeon)."]}